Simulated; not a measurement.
{"material": "Cmcm YSi(001) on Fd-3m NdMg₂(111)", "family": "joints between two conductors", "design": {"substrate": "NdMg2", "film": "YSi", "fit": 1}, "method": "One abrupt interface between two stoichiometric slabs in vacuum, at 0 K, with the film strained to the substrate. Indices are on the axes of each space group's standard setting. Each crystal was relaxed beforehand in r²SCAN+rVV10 in VASP. The learned potential PET-MAD ranked its faces and endings, and with D3 chose the arrangement, and but for magnetic metals and some other magnets set the film's thinning and inner displacements and each slab's far face, which DFT holds as they are. r²SCAN+rVV10 in our DFT code (PAW, 480 eV, dipole correction) relaxed up to 6 Å on each side of the interface, and the same atoms of each slab alone, for up to three pairs of endings. The values are those of the pair with the highest work of separation less the cost of its two cuts, which is the potential's less what the bare slabs gain in DFT.", "check_against_measurements": {"summary": "The works were compared with published values for 30 pairs. The 6 pairs of solid elements, whose values rest on estimated surface energies, were 0.27 J/m² off (root mean square), but the 24 of a metal on a carbide, nitride or boride, mostly measured as liquid drops and then raised by 28% (the median by which the solid metals' calculated surface energies exceed their liquids' measured surface tensions), were 1.3 J/m² too high on average, and their differences hardly beat predicting none (1.15 against 1.26 J/m²). The work functions of 41 faces, nearly all of elements, were 0.31 eV off, and 0.11 eV too low on average. Works between other compounds, and the distance, are unchecked. About a fifth of the library was added after this comparison: most of its magnets, ordered alloys and semimetals, every crystal of over 24 atoms, and those with Pr, Nd or a noble gas.", "properties": {"work of separation": {"bar": "missed, with an error in a change of 1.18 J/m², against a bar of 0.45 and 1.44 for predicting no change", "least_change_taken_as_resolved": "1.45 J/m²"}, "contact potential": {"bar": "missed, with an error in a change of 0.41 eV, against a bar of 0.30 and 0.82 for predicting no change", "least_change_taken_as_resolved": "0.45 eV"}}}, "warnings": ["The 4f electrons of Nd are held in the core, as for a trivalent atom, by pslibrary's PAW files with an added f projector that was set by agreement with VASP.", "Nothing tests how far the two crystals would react in time, or whether this interface could be grown. Other faces, endings or oxygen contents can give very different values."], "substrate": {"formula": "NdMg2", "space_group": "Fd-3m", "lattice_lengths_A": [8.653, 8.653, 8.653], "face": "(111)", "cells_in_the_ending": 1, "outer_planes_before_relaxing": "Nd, Mg at 0.6 Å, Nd at 1.2 Å", "on_the_relaxed_bare_face": "each element's outermost atom lies at a depth of 0.0 Å for Nd and 0.3 Å for Mg", "bare_work_function_eV": 3.28}, "film": {"formula": "YSi", "space_group": "Cmcm", "lattice_lengths_A": [4.276, 10.526, 3.837], "face": "(001)", "cells_in_the_ending": 1, "outer_planes_before_relaxing": "YSi, YSi at 1.9 Å", "on_the_relaxed_bare_face": "each element's outermost atom lies at a depth of 0.0 Å for Si and 0.1 Å for Y", "note": "The lattice lengths are the unstrained crystal's, and the bare levels the strained film's.", "bare_work_function_eV": 3.3}, "fit": "7 cells of YSi(001) on 5 of NdMg₂(111), with [010] along [1-21], in 162.1 Å² and 174 atoms; the film is strained by +2.2% and +0.7% in the plane and −0.7% along its normal", "values": {"work_of_separation_J_per_m2": 1.8, "shortest_distance_across_A": 2.83, "contact_potential_eV": 0.02}, "standard_errors": {"work_of_separation_J_per_m2": 0.09, "contact_potential_eV": 0.3, "shortest_distance_across_A": 0.1}, "definitions": {"work_of_separation_J_per_m2": "The energy to part the interface into two relaxed slabs, with the film still strained.", "shortest_distance_across_A": "The shortest distance between an atom of the substrate and one of the film.", "contact_potential_eV": "The film's work function less the substrate's, on the bare faces that join.", "standard_errors": "Rough allowances for tied endings, a field in a slab, charge in r²SCAN's bands or a semimetal's gap on the k-mesh. They aren't statistical, and leave out the method's own error."}, "search": ["the learned potential PET-MAD, with D3's dispersion, relaxed 32 placings of 2 pairs of endings, and has a work of separation of 1.82 J/m² for this one", "NdMg₂ ends, before relaxing and in one cell of its face, in Nd, Mg at 0.6 Å, Nd at 1.2 Å", "YSi ends, before relaxing and in one cell of its face, in YSi, YSi at 1.9 Å", "the potential has no spin, and was given La in place of Nd"], "other_endings": ["in the same DFT with NdMg₂ ending in Mg₃, Nd at 1.9 Å, Mg at 2.5 Å, which ranks 0.18 J/m² behind: contact potential −0.58 eV and work of separation 1.62 J/m², with a bare work function of 3.88 eV for NdMg₂ and Si–Mg nearest across (its joined cell's furthest atom, of Mg, moved 1.29 Å; less sure, for a rearranged joined cell)", "another pair of endings ties with the first, in this ranking or in the potential's alone, so its values could have come first"], "bonding": "shortest distance across 2.83 Å (Si–Nd, the film's atom first); contacts within 1.17 times their covalent radii and 0.7 Å of both atoms' shortest: Si–Nd 9.3 per nm² at 2.83–3.39 Å, Y–Mg 4.3 per nm² at 3.07–3.80 Å, Y–Nd 6.2 per nm² at 3.24–3.74 Å", "structure": {"cell_A": [[0.0, 10.598, 0.0], [-15.296, -5.299, 0.0], [0.0, 0.0, 38.4]], "symbols": "Mg Mg Mg Nd Mg Nd Mg Mg Mg Nd Mg Nd Mg Mg Mg Nd Mg Nd Mg Mg Mg Nd Mg Nd Mg Mg Mg Nd Mg Nd Mg Mg Mg Nd Mg Nd Mg Mg Mg Nd Mg Nd Mg Mg Mg Nd Mg Nd Mg Mg Mg Nd Mg Nd Mg Mg Mg Nd Mg Nd Mg Mg Mg Nd Mg Nd Mg Mg Mg Nd Mg Nd Mg Mg Mg Nd Mg Nd Mg Mg Mg Nd Mg Nd Mg Mg Mg Nd Mg Nd Y Si Y Si Y Si Y Si Y Si Y Si Y Si Y Si Y Si Y Si Y Si Y Si Y Si Y Si Y Si Y Si Y Si Y Si Y Si Y Si Y Si Y Si Y Si Y Si Y Si Y Si Y Si Y Si Y Si Y Si Y Si Y Si Y Si Y Si Y Si Y Si Y Si Y Si Y Si Y Si Y Si Y Si", "substrate_atoms": 90, "positions_from_the_learned_potential_A": [[-7.67, 0.88, 6.83], [-10.71, 0.88, 6.83], [-9.19, 3.52, 6.83], [-12.25, 3.53, 8.65], [-9.18, 1.76, 9.31], [-6.12, 0.0, 9.85], [-10.71, 2.65, 11.8], [-7.65, 2.65, 11.8], [-9.18, -0.0, 11.8], [-6.12, 0.0, 13.68], [-12.24, 3.53, 14.3], [-9.15, 1.79, 14.99], [-13.74, 4.39, 16.69], [-10.67, 4.4, 16.95], [-12.2, 1.79, 16.73], [-9.3, 1.95, 19.21], [-12.39, 0.04, 19.02], [-12.7, 3.28, 19.95], [-1.55, 0.88, 6.83], [-4.59, 0.88, 6.83], [-3.07, 3.52, 6.83], [-6.13, 3.53, 8.65], [-3.06, 1.76, 9.31], [-0.01, 0.0, 9.85], [-4.59, 2.65, 11.8], [-1.53, 2.65, 11.8], [-3.06, 0.0, 11.8], [-0.0, 0.0, 13.68], [-6.12, 3.53, 14.3], [-3.1, 1.75, 14.96], [-7.62, 4.45, 16.86], [-4.52, 4.44, 16.69], [-6.12, 1.73, 16.83], [-2.96, 1.83, 18.93], [-6.23, 0.2, 19.58], [-5.66, 3.42, 19.61], [-4.61, 6.18, 6.83], [-7.65, 6.18, 6.83], [-6.13, -1.78, 6.83], [-9.19, -1.77, 8.65], [-6.12, 7.06, 9.31], [-3.07, 5.3, 9.85], [-7.65, 7.95, 11.8], [-4.59, 7.95, 11.8], [-6.12, 5.3, 11.8], [-3.06, 5.3, 13.68], [-9.18, -1.77, 14.3], [-6.13, 7.12, 15.02], [-10.72, -0.87, 16.74], [-7.7, -0.86, 17.04], [-9.17, 7.07, 16.92], [-6.13, 7.51, 19.58], [-8.85, 5.38, 19.52], [-10.09, -1.98, 19.94], [-10.73, 6.18, 6.83], [-13.77, -4.42, 6.83], [-12.25, -1.78, 6.83], [-0.01, 3.53, 8.65], [-12.24, -3.54, 9.31], [-9.18, 5.3, 9.85], [-13.77, -2.65, 11.8], [-10.71, -2.65, 11.8], [-12.24, 5.3, 11.8], [-9.18, 5.3, 13.68], [0.0, 3.53, 14.3], [-12.19, -3.55, 14.94], [-1.5, 4.41, 16.79], [-13.77, -0.92, 16.69], [-0.01, 1.77, 16.69], [-12.34, -3.66, 18.8], [-15.27, 5.3, 18.98], [-15.09, -1.98, 19.93], [-13.79, 0.88, 6.83], [-1.54, 6.18, 6.83], [-0.01, 8.82, 6.83], [-3.07, 8.82, 8.65], [-0.01, 7.06, 9.31], [-12.24, 0.0, 9.85], [-1.53, 7.95, 11.8], [-13.77, 2.65, 11.8], [0.0, 5.3, 11.8], [-12.24, 0.0, 13.68], [-3.06, 8.83, 14.3], [-0.0, 7.06, 14.92], [-4.61, -0.89, 17.03], [-1.55, 9.72, 16.71], [-3.06, 7.09, 16.8], [-15.27, 1.71, 18.79], [-3.02, 5.35, 19.18], [-2.35, 8.58, 19.96], [-1.94, 8.31, 31.52], [-1.94, 0.98, 31.57], [-15.05, -5.18, 29.66], [-15.05, 2.41, 29.64], [-1.94, 8.41, 27.74], [-1.94, 0.84, 27.71], [-15.05, -5.15, 25.8], [-15.06, 2.43, 25.82], [-1.96, 8.41, 23.91], [-1.94, 0.83, 23.91], [-15.05, -5.14, 22.04], [-15.1, 2.39, 21.9], [-15.05, -2.29, 31.52], [-15.05, 0.98, 31.57], [-12.86, 0.12, 29.66], [-12.87, -2.89, 29.64], [-15.05, -2.19, 27.74], [-15.05, 0.84, 27.71], [-12.88, 0.14, 25.81], [-12.86, -2.86, 25.82], [-15.04, -2.18, 23.87], [-15.06, 0.84, 23.88], [-12.84, 0.15, 22.07], [-12.77, -2.9, 21.9], [-12.87, 3.01, 31.52], [-12.87, -4.32, 31.57], [-10.68, 5.42, 29.66], [-10.68, 2.41, 29.64], [-12.87, 3.11, 27.74], [-12.87, 6.14, 27.71], [-10.7, 5.44, 25.83], [-10.69, 2.42, 25.84], [-12.87, 3.12, 23.89], [-12.86, -4.45, 23.88], [-10.67, 5.41, 22.1], [-10.65, 2.33, 22.04], [-10.68, -2.29, 31.52], [-10.68, 0.98, 31.57], [-8.49, 0.12, 29.66], [-8.5, -2.89, 29.64], [-10.68, -2.19, 27.74], [-10.68, 0.84, 27.71], [-8.5, 0.12, 25.85], [-8.49, -2.88, 25.85], [-10.64, -2.2, 23.9], [-10.68, 0.81, 23.96], [-8.45, 0.08, 22.16], [-8.37, 7.53, 22.02], [-8.5, 3.01, 31.52], [-8.5, 6.28, 31.57], [-6.31, 5.42, 29.66], [-6.31, 2.41, 29.64], [-8.5, 3.11, 27.74], [-8.5, 6.14, 27.71], [-6.31, 5.42, 25.86], [-6.31, 2.42, 25.86], [-8.51, 3.09, 23.95], [-8.5, 6.09, 23.98], [-6.33, 5.35, 22.22], [-6.39, 2.21, 22.1], [-6.31, 8.31, 31.52], [-6.31, 0.98, 31.57], [-4.12, 0.12, 29.66], [-4.12, 7.7, 29.64], [-6.31, 8.41, 27.74], [-6.31, 0.84, 27.71], [-4.11, 0.13, 25.84], [-4.12, 7.72, 25.86], [-6.3, 8.39, 23.95], [-6.31, 0.78, 24.0], [-4.17, 0.15, 22.09], [-4.2, 7.61, 22.07], [-4.13, 3.01, 31.52], [-4.13, 6.28, 31.57], [-1.94, 5.42, 29.66], [-1.94, 2.41, 29.64], [-4.13, 3.11, 27.74], [-4.13, 6.14, 27.71], [-1.93, 5.44, 25.82], [-1.94, 2.43, 25.83], [-4.14, 3.1, 23.92], [-4.12, 6.1, 23.99], [-1.98, 5.43, 22.08], [-1.97, 2.36, 21.97]], "relaxed_positions_A": [[-7.67, 0.88, 6.83], [-10.71, 0.88, 6.83], [-9.19, 3.52, 6.83], [-12.25, 3.53, 8.65], [-9.18, 1.76, 9.31], [-6.12, 0.0, 9.85], [-10.71, 2.65, 11.8], [-7.65, 2.65, 11.8], [-9.18, 0.0, 11.8], [-6.12, 0.0, 13.68], [-12.24, 3.53, 14.3], [-9.15, 1.77, 15.0], [-13.76, 4.37, 16.7], [-10.71, 4.39, 16.93], [-12.23, 1.79, 16.73], [-9.37, 1.93, 19.15], [-12.38, 0.03, 18.98], [-12.73, 3.26, 19.95], [-1.55, 0.88, 6.83], [-4.59, 0.88, 6.83], [-3.07, 3.52, 6.83], [-6.13, 3.53, 8.65], [-3.06, 1.76, 9.31], [-0.01, 0.0, 9.85], [-4.59, 2.65, 11.8], [-1.53, 2.65, 11.8], [-3.06, 0.0, 11.8], [0.0, 0.0, 13.68], [-6.12, 3.53, 14.3], [-3.1, 1.76, 14.98], [-7.69, 4.43, 16.74], [-4.57, 4.41, 16.7], [-6.13, 1.72, 16.78], [-2.93, 1.83, 19.04], [-6.2, 0.27, 19.58], [-6.06, 3.5, 19.47], [-4.61, 6.18, 6.83], [-7.65, 6.18, 6.83], [-6.13, -1.78, 6.83], [-9.19, -1.77, 8.65], [-6.12, 7.06, 9.31], [-3.07, 5.3, 9.85], [-7.65, 7.95, 11.8], [-4.59, 7.95, 11.8], [-6.12, 5.3, 11.8], [-3.06, 5.3, 13.68], [-9.18, -1.77, 14.3], [-6.13, 7.1, 15.07], [-10.72, -0.88, 16.72], [-7.71, -0.86, 17.09], [-9.2, 7.09, 16.88], [-6.13, 7.56, 19.57], [-8.88, 5.43, 19.4], [-10.07, -1.96, 19.94], [-10.73, 6.18, 6.83], [-13.77, -4.42, 6.83], [-12.25, -1.78, 6.83], [-0.01, 3.53, 8.65], [-12.24, -3.54, 9.31], [-9.18, 5.3, 9.85], [-13.77, -2.65, 11.8], [-10.71, -2.65, 11.8], [-12.24, 5.3, 11.8], [-9.18, 5.3, 13.68], [0.0, 3.53, 14.3], [-12.22, -3.52, 14.95], [-1.55, 4.37, 16.85], [-13.8, -0.94, 16.7], [-0.02, 1.78, 16.72], [-12.31, -3.8, 18.8], [-15.26, 5.3, 18.97], [-15.0, -1.99, 19.95], [-13.79, 0.88, 6.83], [-1.54, 6.18, 6.83], [-0.01, 8.82, 6.83], [-3.07, 8.82, 8.65], [-0.01, 7.06, 9.31], [-12.24, 0.0, 9.85], [-1.53, 7.95, 11.8], [-13.77, 2.65, 11.8], [0.0, 5.3, 11.8], [-12.24, 0.0, 13.68], [-3.06, 8.83, 14.3], [-0.01, 7.08, 14.95], [-4.58, -0.87, 17.09], [-1.56, 9.7, 16.72], [-3.07, 7.09, 16.83], [-15.34, 1.5, 18.79], [-3.27, 5.35, 19.25], [-2.31, 8.61, 19.97], [-1.88, 8.31, 31.5], [-1.89, 0.99, 31.55], [-14.99, -5.17, 29.63], [-14.99, 2.41, 29.62], [-1.88, 8.41, 27.71], [-1.88, 0.84, 27.69], [-14.98, -5.13, 25.78], [-15.0, 2.45, 25.79], [-1.89, 8.41, 23.84], [-1.87, 0.83, 23.87], [-14.99, -5.15, 22.02], [-15.06, 2.4, 21.84], [-15.0, -2.28, 31.5], [-15.0, 0.99, 31.55], [-12.81, 0.13, 29.63], [-12.81, -2.89, 29.62], [-15.0, -2.18, 27.71], [-14.99, 0.84, 27.69], [-12.82, 0.16, 25.79], [-12.8, -2.85, 25.79], [-14.98, -2.18, 23.81], [-15.01, 0.86, 23.83], [-12.81, 0.15, 22.02], [-12.72, -2.9, 21.83], [-12.81, 3.02, 31.5], [-12.81, -4.31, 31.55], [-10.62, 5.43, 29.63], [-10.62, 2.41, 29.62], [-12.81, 3.11, 27.71], [-12.81, 6.14, 27.69], [-10.63, 5.45, 25.79], [-10.63, 2.44, 25.8], [-12.82, 3.12, 23.82], [-12.8, -4.44, 23.83], [-10.64, 5.41, 22.03], [-10.62, 2.33, 21.94], [-10.63, -2.28, 31.5], [-10.63, 0.99, 31.55], [-8.44, 0.13, 29.63], [-8.44, -2.89, 29.62], [-10.63, -2.18, 27.71], [-10.62, 0.84, 27.69], [-8.45, 0.14, 25.8], [-8.44, -2.86, 25.81], [-10.6, -2.2, 23.84], [-10.63, 0.82, 23.88], [-8.42, 0.07, 22.09], [-8.34, 7.51, 21.93], [-8.44, 3.02, 31.5], [-8.44, 6.29, 31.55], [-6.25, 5.43, 29.63], [-6.25, 2.41, 29.62], [-8.44, 3.11, 27.71], [-8.44, 6.14, 27.69], [-6.25, 5.44, 25.81], [-6.25, 2.44, 25.8], [-8.45, 3.08, 23.84], [-8.45, 6.1, 23.9], [-6.25, 5.33, 22.14], [-6.28, 2.17, 21.97], [-6.26, 8.31, 31.5], [-6.26, 0.99, 31.55], [-4.07, 0.13, 29.63], [-4.07, 7.71, 29.62], [-6.25, 8.41, 27.71], [-6.25, 0.84, 27.69], [-4.05, 0.15, 25.8], [-4.06, 7.74, 25.81], [-6.25, 8.38, 23.84], [-6.25, 0.8, 23.91], [-4.07, 0.1, 22.07], [-4.13, 7.57, 21.97], [-4.07, 3.02, 31.5], [-4.07, 6.29, 31.55], [-1.88, 5.43, 29.63], [-1.88, 2.41, 29.62], [-4.07, 3.11, 27.71], [-4.07, 6.14, 27.69], [-1.87, 5.45, 25.79], [-1.87, 2.44, 25.8], [-4.05, 3.08, 23.84], [-4.06, 6.11, 23.91], [-1.89, 5.42, 22.02], [-1.87, 2.34, 21.92]], "largest_force_eV_per_A": 0.053}, "run_times": ["structure search with the learned potential PET-MAD and D3 (174 atoms): 261 s on 16 vCPUs (AMD EPYC).", "r²SCAN+rVV10 relaxation of a slab in our DFT code, 5 runs (84 to 174 atoms): 139 to 662 s each on 16 vCPUs (AMD EPYC, Intel Xeon).", "r²SCAN+rVV10 single point of a slab in our DFT code, 5 runs (84 to 174 atoms): 48 to 458 s each on 16 vCPUs (AMD EPYC, Intel Xeon)."]}